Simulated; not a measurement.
{"formula": "Mg3CdTe4", "space_group": "P-43m", "property": "a dopant's or impurity's charge states, levels and formation energy", "of": {"defect": "Y on Mg's site"}, "series": ["Guests on Mg's site in Mg3CdTe4 (P-43m)", "Y on Mg's site in different crystals"], "results": {"r²SCAN+rVV10": {"method": {"name": "r²SCAN+rVV10 supercell at one k-point, searched from several starting structures in PBEsol, corrected for its size, and set against HSE06's band edges, with the energies of the states that are stable or nearly so from a larger supercell of 96 atoms", "program": "VASP 6.6.1 for the supercells and the alignment of the band edges, and our DFT code for the host's permittivities, gap in HSE06 and competing phases, with our own scripts for the search, the relaxations and the size correction", "known_error": "As it's run here, 16 levels of single donors were 0.12 eV from measured ones on average, or 39% of their mean depth. It gave no value for 4 more, which may be the harder ones. The tests of the method as it's run here weren't blind: the calculation, and our rules for which values count, were refined after results on those cases had been seen, though nothing was fitted to them. With earlier builds and no larger supercell, a blind test missed our pass mark on 20 donors, whose depths were 0.15 eV from measured ones on average (75% of the mean depth). Formation energies were checked only for 8 interstitial 3d metals in Si, and were 0.43 eV (16%) from measured ones on average, and mostly too low.", "formation_energies": "They are VASP's, all lowered by 0.03 eV, which is our DFT code's difference from it on single points at a charge of +1, each with its own elements. That is because VASP's PAW files here are lighter."}, "values": {"host_band_gap_in_HSE06_eV": 2.75, "stable_charges": [1, -1], "further_charges_may_be_stable": true, "transition_levels": [{"charges": "+1/-1", "above_valence_band_eV": 2.49, "below_conduction_band_eV": 0.26}], "formation_energy_with_fermi_level_at_valence_band_top_eV": {"+1": -0.42, "-1": 4.56, "-2": 7.92, "-3": 10.73}, "formation_energy_with_fermi_level_in_mid_gap_eV": 0.95, "growth_for_these_energies": {"favours_the_defect": "most", "chemical_potentials_from_elements_at_0_K_eV": {"Y": -2.67, "Mg": -1.02}, "in_equilibrium_with": ["elemental Cd", "solid CdTe from the Materials Project", "solid MgTe from the Materials Project", "solid Y₂Te₃ from the Materials Project"]}}, "bader_charges": {"method": "Bader's partition of r²SCAN+rVV10's density in our DFT code, on VASP's structures and spins, in units of e. They are usually much smaller than formal charges.", "by_the_cell's_charge": {"+1": {"guest": 1.87, "atom_that_it_replaces": 1.6, "nearest_neighbours": [{"element": "Te", "count": 4, "mean_charge": -1.28, "in_the_perfect_crystal": -1.36}]}, "−1": {"guest": 1.79, "atom_that_it_replaces": 1.6, "nearest_neighbours": [{"element": "Cd", "count": 1, "mean_charge": -0.2, "in_the_perfect_crystal": 0.62}, {"element": "Te", "count": 4, "mean_charge": -1.33, "in_the_perfect_crystal": -1.36}]}}}, "second_code": {"method": "Our DFT code repeated the stable states in r²SCAN+rVV10 as single points on VASP's structures and spins, with its own PAW files and its own energies of the elements. It then searched each for a lower electronic state, with the spin free and the atoms held. The structures, the band edges, any change in a larger supercell and any hydrogen-like estimate are taken from the first calculation, so those aren't checked.", "levels_above_valence_band": {"(+1/−1)": {"VASP_eV": 2.49, "dft_eV": 2.51, "difference_as_percent_of_the_gap": 0.5}}, "formation_energy_from_the_elements_in_mid_gap": {"VASP_eV": -0.67, "dft_eV": -0.7, "difference_as_percent": -4.3}, "search_by_charge": {"+1": "It found no state more than 0.05 eV lower.", "−1": "It found no state more than 0.05 eV lower."}}, "g0w0": {"method": "Our DFT code ran G₀W₀ from r²SCAN, without spin–orbit coupling, on the host's own cell, with a k-mesh of 3×3×3, and on the defect's closed shells, with the supercell's 48 sites and one k-point. A closed shell's quasiparticle gives the level with the atoms held, and our own code corrects that for the cell's size, taking its charge as a point. VASP's energy of the relaxation that follows is added where an electron leaves, and subtracted where one arrives. A level that takes several electrons at once is the mean of its steps. These levels weren't converged in the cell's size or checked against measurements, and a d or f level can depend strongly on the functional from which G₀W₀ starts.", "host's_gap_eV": 3.29, "levels": {"(+1/−1)": {"r²SCAN+rVV10's_level_as_percent_of_HSE06's_gap": 91, "G₀W₀'s_level_above_its_valence_band_eV": 2.86, "as_percent_of_its_gap": 87, "steps": [{"from_charge": 1, "to_charge": 0, "G₀W₀'s_level_with_the_atoms_held_eV": 3.39, "r²SCAN+rVV10's_relaxation_energy_eV": 0.24, "change_in_a_larger_supercell_eV": 0.01}, {"from_charge": -1, "to_charge": 0, "G₀W₀'s_level_with_the_atoms_held_eV": 1.95, "r²SCAN+rVV10's_relaxation_energy_eV": 0.6, "change_in_a_larger_supercell_eV": 0.01}]}}}}, "HSE06": {"method": {"name": "HSE06 supercell at one k-point, with the atoms relaxed from where r²SCAN+rVV10 left them after a search in PBEsol, and corrected for its size, with r²SCAN+rVV10's changes of energy in a larger supercell of 96 atoms", "program": "Our DFT code, after the semilocal runs in VASP 6.6.1, with our own scripts for the search, the relaxations and the size correction", "known_error": "As it's run here, 19 levels of single donors were 0.10 eV from measured ones on average, or 32% of their mean depth. It gave no value for 1 more, which may be the harder ones. The tests of the method as it's run here weren't blind: the calculation, and our rules for which values count, were refined after results on those cases had been seen, though nothing was fitted to them. With an earlier build of VASP, no larger supercell and the atoms held, a blind test missed our pass mark on 20 donors, whose depths were 0.13 eV from measured ones on average (59% of the mean depth)."}, "values": {"host_band_gap_eV": 2.75, "stable_charges": [1, -1], "transition_levels": [{"charges": "+1/-1", "above_valence_band_eV": 2.53, "below_conduction_band_eV": 0.22}]}, "second_code": {"method": "For a random sample, VASP repeated this study in HSE06 with its own PAW files, from the same structures of r²SCAN's, which it relaxed. It shares the host's gap, the step from the supercell's k-point to the valence-band top, the permittivity and r²SCAN's changes in a larger supercell. It tried only the spins that r²SCAN had, and made no search for a lower state.", "levels_above_valence_band": {"(+1/−1)": {"dft_eV": 2.53, "VASP_eV": 2.55, "difference_as_percent_of_the_gap": 0.5}}, "formation_energy_from_the_elements_in_mid_gap": {"dft_eV": -0.71, "VASP_eV": -0.74, "difference_as_percent": -3.6}}}, "DD-RSH-CAM": {"method": {"name": "DD-RSH-CAM supercell at one k-point, with the atoms relaxed from where r²SCAN+rVV10 left them after a search in PBEsol, and corrected for its size, with r²SCAN+rVV10's changes of energy in a larger supercell of 96 atoms", "program": "Our DFT code, after the semilocal runs in VASP 6.6.1, with our own scripts for the search, the relaxations and the size correction", "known_error": "As it's run here, 20 levels of single donors were 0.15 eV from measured ones on average, or 50% of their mean depth, and mostly too deep. The tests of the method as it's run here weren't blind: the calculation, and our rules for which values count, were refined after results on those cases had been seen, though nothing was fitted to them. With an earlier build of VASP, no larger supercell and the atoms held, a blind test missed our pass mark on 17 donors, whose depths were 0.19 eV from measured ones on average (79% of the mean depth)."}, "values": {"host_band_gap_eV": 3.36, "stable_charges": [1, -1], "transition_levels": [{"charges": "+1/-1", "above_valence_band_eV": 2.92, "below_conduction_band_eV": 0.44}]}, "second_code": {"method": "For a random sample, VASP repeated this study in DD-RSH-CAM with its own PAW files, from the same structures of r²SCAN's, which it relaxed. It shares the host's gap, the step from the supercell's k-point to the valence-band top, the permittivity and r²SCAN's changes in a larger supercell. It tried only the spins that r²SCAN had, and made no search for a lower state.", "levels_above_valence_band": {"(+1/−1)": {"dft_eV": 2.92, "VASP_eV": 2.92, "difference_as_percent_of_the_gap": -0.1}}}}}, "agreement": "The functionals r²SCAN+rVV10, HSE06 and DD-RSH-CAM agree that this defect can turn positive (a donor level) or negative (an acceptor level), and that it is stable at a charge of +1 and −1. A level counts here however deep it is, and needn't dope the crystal. Further charges may be stable in r²SCAN+rVV10. The one level that can be compared is (+1/−1): r²SCAN+rVV10, HSE06 and DD-RSH-CAM put it 91%, 92% and 87% of the way up their gaps, and differ by 5% of the gap. These results aren't independent: the hybrids start from r²SCAN+rVV10's structures and spins, or from each other's, and try no other charge, and r²SCAN+rVV10 takes HSE06's band edges.", "formation_energy_from_the_elements_in_mid_gap": {"about": "The guest comes from its element at 0 K, and any atom that it replaces returns to its own, so no compound limits their chemical potentials. The Fermi level is in the middle of HSE06's gap, and each method has its own lowest charge there. The elements have r²SCAN's structures and magnetic orders in each method, but for weak moments and moves worth under 0.05 eV, and any change that r²SCAN found in a larger supercell is added in each. Unless it's noted otherwise, the r²SCAN and rev-vdW-DF2 values are VASP's, shifted by our DFT code's difference from it on single points in r²SCAN. The HSE06 value comes from the same code and supercells as its levels, with no dispersion forces. The rev-vdW-DF2 value comes from single points in VASP on r²SCAN's structures and spins, at each charge within 0.5 eV of the lowest in r²SCAN. HSE06's and rev-vdW-DF2's formation energies haven't been checked against measurements. HSE06's value rests on elemental Y, and a hybrid is poorly suited to a metal with partly filled d bands.", "r²SCAN+rVV10": {"program": "VASP, shifted towards our DFT code", "charge": 1, "energy_eV": -0.7}, "HSE06": {"program": "our DFT code", "charge": 1, "energy_eV": -0.71, "by_charge_with_fermi_level_at_valence_band_top_eV": {"+1": -2.09, "−1": 2.98}}, "rev-vdW-DF2": {"program": "VASP, shifted towards our DFT code", "charge": 1, "energy_eV": -0.42}, "agreement": {"on_the_sign": "they agree", "spread_eV": 0.29, "spread_as_percent_of_the_mean_size": 48}}, "explaining_quantities": {"about": "These are for the first supercell, and the charges that came out stable, except those whose energy is only an estimate. Each functional relaxes from the last one's structure, and stops once it's predicted to gain under 8 meV more (16 in r²SCAN, after its first step), so distances may be a few hundredths of an Å off its own minimum, or still the last one's. One k-point can split bonds that should be equal, by as much as 6% for a soft centre in a narrow gap, and so a splitting of that size doesn't show a real distortion. A guest's move off its site may be false too. Orbitals are Kohn–Sham ones at the supercell's one k-point, which misses the band edges, and count from that functional's own valence-band top with no correction for the cell's charge, so they aren't transition levels. The nearest atoms needn't all be bonded.", "host_band_edges_on_r²SCAN+rVV10's_structure_with_the_mean_potentials_aligned": {"r²SCAN+rVV10": {"valence_band_top_eV": 0.0, "conduction_band_bottom_eV": 2.4}, "HSE06": {"valence_band_top_eV": -0.29, "conduction_band_bottom_eV": 2.46}}, "host_static_permittivity_in_r²SCAN_principal_values": [7.9, 7.9, 7.9], "r²SCAN+rVV10": {"moments_and_shares": "within VASP's atomic spheres", "nearest_atoms_of_the_replaced_atom_Å": {"Te": [2.79, 2.78, 2.79, 2.79]}, "by_charge": {"+1": {"nearest_atoms_Å": {"Te": [2.95, 2.96, 2.96, 2.97]}, "guest_off_its_site_Å": 0.02, "largest_move_of_a_host_atom_Å": 0.19, "the_cell's_moment_μB": 0, "highest_filled_orbital": {"eV": -0.36, "percent_on_the_guest": 1}, "lowest_empty_orbital": {"eV": 2.64, "percent_on_the_guest": 70}}, "-1": {"nearest_atoms_Å": {"Te": [2.98, 2.99, 2.99, 3.12], "Cd": [3.01]}, "guest_off_its_site_Å": 0.35, "largest_move_of_a_host_atom_Å": 1.79, "the_cell's_moment_μB": 0, "highest_filled_orbital": {"eV": 1.42, "percent_on_the_guest": 21}, "lowest_empty_orbital": {"eV": 2.99, "percent_on_the_guest": 41}}}}, "HSE06": {"moments_and_shares": "Hirshfeld's and Voronoi's, in our DFT code", "nearest_atoms_of_the_replaced_atom_Å": {"Te": [2.79, 2.78, 2.79, 2.79]}, "by_charge": {"+1": {"nearest_atoms_Å": {"Te": [2.94, 2.94, 2.94, 2.94]}, "guest_off_its_site_Å": 0.02, "largest_move_of_a_host_atom_Å": 0.17, "the_cell's_moment_μB": 0, "highest_filled_orbital": {"eV": -0.38, "percent_on_the_guest": 0}, "lowest_empty_orbital": {"eV": 3.13, "percent_on_the_guest": 48}}, "-1": {"nearest_atoms_Å": {"Te": [2.96, 2.96, 2.97, 3.1], "Cd": [3.02]}, "guest_off_its_site_Å": 0.35, "largest_move_of_a_host_atom_Å": 1.76, "the_cell's_moment_μB": 0, "highest_filled_orbital": {"eV": 1.58, "percent_on_the_guest": 13}, "lowest_empty_orbital": {"eV": 3.46, "percent_on_the_guest": 22}}}}, "DD-RSH-CAM": {"moments_and_shares": "Hirshfeld's and Voronoi's, in our DFT code", "nearest_atoms_of_the_replaced_atom_Å": {"Te": [2.78, 2.78, 2.78, 2.78]}, "by_charge": {"+1": {"nearest_atoms_Å": {"Te": [2.94, 2.94, 2.94, 2.94]}, "guest_off_its_site_Å": 0.02, "largest_move_of_a_host_atom_Å": 0.17, "the_cell's_moment_μB": 0, "highest_filled_orbital": {"eV": -0.39, "percent_on_the_guest": 0}, "lowest_empty_orbital": {"eV": 3.73, "percent_on_the_guest": 47}}, "-1": {"nearest_atoms_Å": {"Te": [2.96, 2.96, 2.97, 3.1], "Cd": [3.05]}, "guest_off_its_site_Å": 0.35, "largest_move_of_a_host_atom_Å": 1.72, "the_cell's_moment_μB": 0, "highest_filled_orbital": {"eV": 1.75, "percent_on_the_guest": 13}, "lowest_empty_orbital": {"eV": 4.07, "percent_on_the_guest": 24}}}}}, "structure": {"host": {"relaxed_in": "r²SCAN+rVV10", "relaxed_by": "our DFT code", "cell": {"a": 6.458}, "sites": [["Mg", "3c", 0, 0.5, 0.5], ["Cd", "1a", 0, 0, 0], ["Te", "4e", 0.2529, 0.2529, 0.2529]], "starting_structure": "an ordered model of a disordered alloy, made by putting other elements into a structure from the Materials Project or the Crystallography Open Database and relaxing it with the learned potential PET-OMat"}, "defect_in_r²SCAN+rVV10": {"supercell_vectors_Å": [[6.458, -6.458, 6.458], [6.458, -6.458, -6.458], [6.458, 12.917, 0.0]], "the_16_nearest_atoms_from_the_guest_by_charge_Å": {"+1": [["Te", 1.71, -1.7, -1.7], ["Te", -1.71, 1.7, -1.71], ["Te", -1.72, -1.71, 1.7], ["Te", 1.75, 1.69, 1.7], ["Mg", -3.28, 3.27, 0.02], ["Mg", -3.28, -0.04, -3.28], ["Mg", 3.28, -3.27, 0.02], ["Mg", 3.29, 0.02, -3.27], ["Mg", -3.29, 0.0, 3.28], ["Mg", -3.28, -3.29, -0.03], ["Mg", 3.31, 3.27, -0.03], ["Cd", -0.02, 3.29, 3.3], ["Cd", 0.08, 3.29, -3.31], ["Mg", 3.31, -0.03, 3.29], ["Cd", 0.05, -3.32, 3.3], ["Cd", -0.05, -3.31, -3.3]], "-1": [["Te", 2.13, -1.45, -1.49], ["Te", -1.55, -1.48, 2.09], ["Te", -1.58, 2.05, -1.51], ["Cd", -0.84, -2.02, -2.06], ["Te", 1.86, 1.78, 1.75], ["Mg", -2.82, -2.93, 0.03], ["Mg", -2.93, 0.09, -3.02], ["Cd", 0.29, 3.48, -3.09], ["Mg", 3.51, -3.07, 0.23], ["Mg", -3.15, 3.45, 0.33], ["Mg", -3.18, 0.36, 3.44], ["Cd", 0.28, -3.12, 3.53], ["Mg", 3.57, 0.24, -3.08], ["Cd", 0.22, 3.45, 3.39], ["Mg", 3.47, 0.18, 3.38], ["Mg", 3.5, 3.4, 0.17]]}}}, "notes": {"on all the methods": ["Charges from +1 to −3 were calculated, in a supercell of 48 atoms whose images lie 11.2 Å apart. There, at one mean-value k-point, away from Γ, VASP relaxed 55 defect structures with PBEsol, and then, with r²SCAN+rVV10, the best at each charge that the defect held. A relaxation stops, often at its first step in the second functional, once it is predicted to gain under 4 meV more in the first or 8 meV in the second (16 after its first step), and that gain is counted. One that runs out of steps may have up to 50 meV left. The size correction (after Kumagai and Oba) uses a static permittivity of 7.9. Of the structures in PBEsol, 20 began from random distortions, at charges of +1, 0 and −1. Where PBEsol left other forms near the best there, the lowest few were relaxed in r²SCAN+rVV10 too. Last, 13 in PBEsol began from the best structure of a nearby charge. That stage found no clearly lower state that is counted.", "This Y has its usual valence at a charge of +1, so at −1 the last electrons may be trapped on the host's atoms beside it.", "Only the nearest neighbours are listed, so longer bonds may be left out.", "Every value leaves out spin–orbit coupling, which in r²SCAN+rVV10 narrows the host's gap by 0.26 eV (11%).", "The host was relaxed with its symmetry kept. On a coarser k-mesh that both codes took, VASP's gap with the supercell's PAW files differs from our DFT code's in HSE06 by −0.081 eV (−3.0%), and in DD-RSH-CAM by −0.085 eV (−2.5%). The conduction-band bottom is set by our DFT code's gap, so depths below it from VASP's cells would change by as much against VASP's own.", "DD-RSH-CAM's share of exact exchange comes from the electronic permittivity in r²SCAN, and wasn't made self-consistent. Fitted to the screening in the random-phase approximation on r²SCAN's bands, its inverse range is 1.11 Å⁻¹.", "The search can still miss a lower structure. In 91 settled defects of a random sample, twelve further random starting structures at each charge that they held lowered the least energy at some Fermi level by over 0.1 eV in 11, in r²SCAN's first supercell. The median of those falls was 0.4 eV (17% of the gap), and the largest 1.9 eV. Counting unstable charges too, 27 of 424 states fell by over 0.1 eV. This record's values include no such further random structures.", "To scale any error here, 0.1 eV is 3.6% of this crystal's gap in HSE06. The tests and other runs of ours that the methods' notes cite mostly used earlier builds of the programs."], "on r²SCAN+rVV10": ["Aligned by the mean electrostatic potential, HSE06's valence-band top lies 0.29 eV below r²SCAN+rVV10's, and its conduction-band bottom 0.06 eV above r²SCAN+rVV10's, whose gap is 2.40 eV with the supercell's settings. Unless it is said below, a deep level stays put while those edges move, so its depth changes by that edge's shift.", "With r²SCAN+rVV10, VASP also relaxed the states that are stable or nearly so in a larger supercell, of 96 atoms whose images lie 15.8 Å apart, and corrected them likewise. That changed their energies by −0.02 eV at +1, −0.01 eV at 0, −0.04 eV at 0 with the electron trapped and 0.00 eV at −1. The results include those changes, while the structures and the relaxation that follows a capture are the first cell's. Any other charge takes the change of the nearest one that was repeated without a trapped carrier. Counting from the valence-band top, the first cell alone gave (+1/−1) at 2.48 eV.", "The level (+1/−1) takes more than one electron at once, but there the charge 0 lies 0.02 eV higher with its electron self-trapped (and its self-interaction taken out), so near that a negative U isn't shown.", "At a charge of +1, it has 4 Te at 2.96 Å, where Mg had 4 Te at 2.79 Å. At a charge of −1, it has 4 Te at 2.98 to 3.12 Å and 1 Cd at 3.01 Å, where Mg had 4 Te at 2.79 Å, and lies 0.4 Å off the site, and one Cd atom has moved 1.8 Å towards the defect's site.", "At a charge of −3 it or the atoms near it can rearrange, but the best such structure that was found misses being stable by 0.66 eV where it comes nearest: it has 4 Te at 3.01 to 3.14 Å and 2 Cd at 3.04 Å, where Mg had 4 Te at 2.79 Å, and lies 0.4 Å off the site, and 2 Cd atoms have moved 1.8 Å towards the defect's site.", "These energies put the crystal 1 meV per atom above its competing phases of other formulas, which is within the functional's error, so it is taken as level with them, which narrows the chemical potentials' range or fixes them.", "The following capture's numbers are only for information, and aren't settled, since one of its two states is never stable. At a charge of 0 the defect can capture a hole from the valence-band top, which frees 2.51 eV. The atoms then move, by 1.7 amu^½ Å in mass-weighted distance, and give 0.15 eV to phonons, so the emission peaks at 2.36 eV. Of that relaxation, 0.08 eV is the correction for the cell's size, mostly for the ions' polarisation beyond it. The motion and its forces are only those within the cell. They relax too little within the cell for the phonons' energy to be told from noise, but by a classical estimate the band is 0.21 eV wide at half its height at 300 K. As it came, that energy is 24 meV, for a Huang–Rhys factor of 6.3, which is only for information. The two states' parabolas cross 9.2 eV up, which is the classical barrier to capture without light. Any error in HSE06's gap passes into these energies. This capture is at the level (+1/0), 2.51 eV above the valence-band top and 0.24 eV below the conduction-band bottom. That isn't among the levels above, since the state at a charge of 0 misses being stable by 0.02 eV where it comes nearest. In that state the electron traps itself. 73% of its orbital is on one Y. The Y's 4 bonds to Te, of 2.96 Å, lengthen by 0.02 Å.", "With the Fermi level at the valence-band top, the formation energy is 2.09 eV at a charge of 0. By these runs that charge is never stable.", "With the Fermi level less than 0.42 eV above the valence-band top its energy is below zero, so it would form until it had pushed the Fermi level back.", "Where Y has a partly filled d shell, its levels are less sure, since r²SCAN misplaces such a shell. HSE06 often makes so wide a gap too narrow, by a few tenths of an eV or, in the widest, by over 2 eV, so levels may lie further from one edge or both than is given, and one just inside the true gap may be missed. The edges' error also passes into the formation energies of charged states, and of those with a shallow or localised carrier.", "The chemical potentials rest on energies at 0 K in r²SCAN+rVV10, by our DFT code, of the elements, the host and any competing phases, each relaxed within its symmetry and searched for lower magnetic states in small cells. Those phases were picked from lists of known and predicted crystals by earlier calculations and learned potentials' estimates, so one may have been missed. Unmeasured cells that seem to be only the host with a little of the guest weren't counted."], "on HSE06": ["Our DFT code then relaxed the perfect cell and six of the defect's structures in HSE06, on the same lattice but without dispersion forces. The perfect cell's atoms hardly moved. The valence-band top and the gap of 2.75 eV are HSE06's by our DFT code for the crystal's own cell, whose atoms were relaxed likewise, but on a k-mesh and with its symmetry kept. That hardly changed the gap.", "At each structure's end our DFT code searched for a lower electronic state, with the net spin free. The atoms were held in that search, so it can miss a state that is lower only once they have moved. For the states that count it found none more than 0.03 eV lower.", "With r²SCAN+rVV10, VASP also relaxed the states that are stable or nearly so in a larger supercell, of 96 atoms whose images lie 15.8 Å apart, and corrected them likewise. That changed their energies by −0.02 eV at +1, −0.04 eV at 0 and 0.00 eV at −1. HSE06 wasn't run in that cell, and its energies at those charges are given the same changes. Any other charge takes the change of the nearest one that was repeated without a trapped carrier. Where its own electron is spread and not trapped, that state takes the change of the one without it.", "As the Fermi level rises through the gap, the defect's charge goes from +1 to −1. (+1/−1) lies 2.53 eV above the valence-band top and 0.22 eV below the conduction-band bottom. It takes more than one electron at once (negative U), and there the charge 0 lies 0.18 eV higher by a hydrogen-like estimate.", "Counting from the valence-band top, the study from r²SCAN+rVV10's energies, in the same gap, has (+1/−1) at 2.49 eV.", "At a charge of +1, it has 4 Te at 2.94 Å, where Mg had 4 Te at 2.79 Å. At a charge of −1, it has 4 Te at 2.96 to 3.10 Å and 1 Cd at 3.02 Å, where Mg had 4 Te at 2.79 Å, and lies 0.4 Å off the site, and one Cd atom has moved 1.8 Å towards the defect's site.", "At a charge of −3 it can rearrange, but the best such structure that was found misses being stable by 0.78 eV where it comes nearest: it has 4 Te at 2.96 to 3.09 Å and 2 Cd at 3.06 Å, where Mg had 4 Te at 2.79 Å, and lies 0.4 Å off the site, and 2 Cd atoms have moved 1.7 to 1.8 Å towards the defect's site.", "The defect's own relaxation in HSE06 gained 0.01 eV at +1, 0.01 eV at 0, 0.01 eV at −1, 0.03 eV at −2 and 0.01 eV at −3.", "HSE06 often makes so wide a gap too narrow, by a few tenths of an eV or, in the widest, by over 2 eV, so levels may lie further from one edge or both than is given, and one just inside the true gap may be missed."], "on DD-RSH-CAM": ["Our DFT code then relaxed the perfect cell and six of the defect's structures in DD-RSH-CAM, on the same lattice but without dispersion forces. The perfect cell's atoms moved by up to 0.01 Å, which gained 0.00 eV, and the defect's structures were given the same moves beforehand. The valence-band top and the gap of 3.36 eV are DD-RSH-CAM's by our DFT code for the crystal's own cell, whose atoms were relaxed likewise, but on a k-mesh and with its symmetry kept. That narrowed the gap by 0.01 eV. DD-RSH-CAM's share of exact exchange falls from 100% at short range to 18% at long range, which is the inverse of the crystal's electronic permittivity, and is half way between at 0.4 Å.", "At each structure's end our DFT code searched for a lower electronic state, with the net spin free. The atoms were held in that search, so it can miss a state that is lower only once they have moved. For the states that count it found none more than 0.03 eV lower.", "With r²SCAN+rVV10, VASP also relaxed the states that are stable or nearly so in a larger supercell, of 96 atoms whose images lie 15.8 Å apart, and corrected them likewise. That changed their energies by −0.02 eV at +1, −0.04 eV at 0 and 0.00 eV at −1. DD-RSH-CAM wasn't run in that cell, and its energies at those charges are given the same changes. Any other charge takes the change of the nearest one that was repeated without a trapped carrier. Where its own electron is spread and not trapped, that state takes the change of the one without it.", "As the Fermi level rises through the gap, the defect's charge goes from +1 to −1. (+1/−1) lies 2.92 eV above the valence-band top and 0.44 eV below the conduction-band bottom. It takes more than one electron at once (negative U), and there the charge 0 lies 0.17 eV higher.", "Counting from the valence-band top, the study from r²SCAN+rVV10's energies, in HSE06's gap of 2.8 eV, has (+1/−1) at 2.49 eV. That puts (+1/−1) 0.26 eV below HSE06's conduction-band bottom.", "At a charge of +1, it has 4 Te at 2.94 Å, where Mg had 4 Te at 2.78 Å. At a charge of −1, it has 4 Te at 2.96 to 3.10 Å and 1 Cd at 3.05 Å, where Mg had 4 Te at 2.78 Å, and lies 0.3 Å off the site, and one Cd atom has moved 1.7 Å towards the defect's site.", "At a charge of −3 it can rearrange, but the best such structure that was found misses being stable by 0.37 eV where it comes nearest: it has 4 Te at 2.97 to 3.09 Å and 2 Cd at 3.09 Å, where Mg had 4 Te at 2.78 Å, and lies 0.4 Å off the site, and 2 Cd atoms have moved 1.7 Å towards the defect's site.", "The defect's own relaxation in DD-RSH-CAM gained 0.01 eV at +1, 0.02 eV at 0, 0.02 eV at −1, 0.04 eV at −2 and 0.02 eV at −3.", "The following capture's numbers are only for information, and aren't settled, since one of its two states isn't counted as stable. At a charge of −1 the defect can capture a hole from the valence-band top, which frees 2.75 eV. The atoms then move, by 8.0 amu^½ Å in mass-weighted distance, and give 0.62 eV to phonons, so the emission peaks at 2.13 eV. Of that relaxation, 0.08 eV is the correction for the cell's size, mostly for the ions' polarisation beyond it. The motion and its forces are only those within the cell. By the forces that set off that motion, the phonons' mean energy is 19 meV, and so the Huang–Rhys factor is 32. That makes the band 0.26 eV wide at half its height in the cold, and 0.43 eV at 300 K. The two states' parabolas cross 1.8 eV up, which is the classical barrier to capture without light. Any error in DD-RSH-CAM's gap passes into these energies. This capture is at the level (0/−1), 2.75 eV above the valence-band top and 0.60 eV below the conduction-band bottom. That isn't among the levels above, since the state at a charge of 0 misses being stable by 0.17 eV where it comes nearest. In that state, with one unpaired electron and 63% of the atoms' spin on one Y, one Cd and one Te, it has 4 Te at 2.95 to 3.05 Å and 1 Cd at 3.38 Å, where Mg had 4 Te at 2.78 Å, and lies 0.3 Å off the site, and one Cd atom has moved 1.1 Å towards the defect's site."]}, "run_times": ["HSE06 single point, with a search for lower states, in our DFT code (48 atoms): 160 s on 8 vCPUs (AMD EPYC).", "HSE06 relaxation, with a search for lower states, in our DFT code, 7 runs (48 atoms): 78 to 3,031 s each on 8 vCPUs (AMD EPYC, Intel Xeon).", "HSE06 band edges of the host in our DFT code (8 atoms): 6 s on 16 vCPUs (AMD EPYC).", "HSE06 relaxation of the host's own cell in our DFT code (8 atoms): 12 s on 8 vCPUs (Intel Xeon).", "HSE06 band edges of the host in our DFT code (8 atoms): 13 s on 8 vCPUs (Intel Xeon).", "DD-RSH-CAM single point, with a search for lower states, in our DFT code, 2 runs (48 atoms): 216 to 833 s each on 8 vCPUs (AMD EPYC, Intel Xeon).", "DD-RSH-CAM relaxation, with a search for lower states, in our DFT code, 7 runs (48 atoms): 153 to 1,769 s each on 8 vCPUs (AMD EPYC, Intel Xeon).", "DD-RSH-CAM band edges of the host in our DFT code (8 atoms): 9 s on 16 vCPUs (AMD EPYC).", "DD-RSH-CAM relaxation of the host's own cell in our DFT code (8 atoms): 51 s on 8 vCPUs (Intel Xeon).", "DD-RSH-CAM band edges of the host in our DFT code (8 atoms): 52 s on 8 vCPUs (Intel Xeon).", "HSE06 single point of a reference in our DFT code, 2 runs (2 atoms): 17 to 20 s each on 8 vCPUs (AMD EPYC).", "r²SCAN+rVV10 single point, with a search for lower states, in our DFT code, 3 runs (48 atoms): 39 to 214 s each on 8 vCPUs (AMD EPYC, Intel Xeon).", "r²SCAN+rVV10 single point of a reference in our DFT code, 2 runs (2 atoms): 4 to 9 s each on 8 vCPUs (AMD EPYC).", "G₀W₀ of the host in our DFT code (8 atoms): 9 s on 16 vCPUs (AMD EPYC).", "G₀W₀ of a doped supercell in our DFT code, 2 runs (48 atoms): 283 to 300 s each on 16 vCPUs (AMD EPYC)."]}